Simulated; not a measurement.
{"formula": "ZnSnAs2", "space_group": "I-42d", "property": "relaxed structure and ground state", "method": {"name": "r²SCAN0", "program": "dft", "in_general": "The crystal is relaxed with density functional theory in a plane-wave PAW code, using r²SCAN0, a hybrid of r²SCAN with a quarter of exact exchange, with spin. DFT starts from a learned potential's guess (PET-MAD or PET-OMat) where that lies near the starting structure, and from the starting structure too where the guess goes far. A few collinear magnetic orders are tried wherever a moment survives, and the relaxation keeps the starting symmetry unless such an order lowers it. All this is at 0 K, for perfectly ordered crystals, without zero-point energy, spin–orbit coupling, a Hubbard U or long-range dispersion forces. Here r²SCAN relaxes each crystal first and searches its magnetic orders. r²SCAN0 then relaxes it again on a coarser k-mesh, and its energy is corrected to the usual mesh by the change that r²SCAN shows between the two. In HSE06, where we tested it, that leaves an error of about 2 meV per atom in an insulator, and up to 20 in a metal. Where both functionals give a crystal no moments and a gap of over 0.15 eV, and r²SCAN shows that the coarser mesh displaces its structure, that is corrected in the same way.", "caveats": ["r²SCAN0 is meant for wide gaps. In our tests, those that it put under 5 eV were 0.8 eV too wide on average."]}, "structure": {"cell": {"a": 5.844, "c": 11.7}, "sites": [["Zn", "4a", 0, 0, 0], ["Sn", "4b", 0, 0, 0.5], ["As", "8d", 0.2304, 0.25, 0.125]], "relaxed_in": "r²SCAN0", "starting_structure": "a measured one from the Crystallography Open Database", "before_relaxation": {"space_group": "I-42d", "cell": {"a": 5.851, "c": 11.702}, "sites": [["Zn", "4a", 0, 0, 0], ["Sn", "4b", 0, 0, 0.5], ["As", "8d", 0.237, 0.25, 0.125]]}}, "values": {"volume_Å3_per_atom": 24.97, "density_g_per_cm3": 5.55, "formation_energy_eV_per_atom": -0.305, "band_gap_eV": 1.59, "least_direct_gap_eV": 1.59, "magnetic_order": "none"}, "measured": ["Measured at an unlisted temperature: a = 5.851 Å and c = 11.702 Å (Pfister, Acta Crystallographica 16, 153, 1963; COD 2310651). The relaxed volume is 0.3% smaller. In the measured cell, the relaxed fractional coordinates put every atom within 0.04 Å of its measured place."], "notes_on_the_results": {"notes": ["Relaxed ZnSnAs₂: space group I-42d, 8 atoms in the primitive cell, 24.97 Å³ per atom, 5.55 g/cm³", "Neighbours: Zn has 4 As at 2.47 Å [ZnAs₄ tetrahedron]. Sn has 4 As at 2.60 Å [SnAs₄ tetrahedron]. As has 2 Zn at 2.47 Å and 2 Sn at 2.60 Å.", "Formation energy: −0.305 eV per atom, from hcp Zn (space group P6_3/mmc), grey Sn (space group Fd-3m) and grey As (space group R-3m).", "Magnetism: no moments.", "r²SCAN had relaxed the crystal to 25.28 Å³ per atom.", "Band gap (r²SCAN0): 1.59 eV, direct, at Γ. On this structure r²SCAN's gap is 0.42 eV, and direct. r²SCAN0 is meant for wide gaps. In our tests, those that it put under 5 eV were 0.8 eV too wide on average."]}, "run_times": {"this_calculation": ["r²SCAN single point, 7 runs (8 atoms): from 6 s (75 k-points, light settings) to 36 s (75 k-points, spin-polarised) on 4 vCPUs (Intel Xeon), summing to 1.8 min.", "r²SCAN relaxation (8 atoms, 5×5×5 k-mesh, 4 steps): 44 s on 4 vCPUs (Intel Xeon).", "r²SCAN0 relaxation (8 atoms, 75 k-points, 4 steps): 6.8 min on 16 vCPUs (Intel Xeon).", "r²SCAN single point with band energies, 2 runs (8 atoms, 147 k-points): 10 s (bands at 3 k-points) and 29 s (bands at 70 k-points) on 4 vCPUs (Intel Xeon).", "r²SCAN0 single point (8 atoms, 75 k-points): 22 s on 16 vCPUs (Intel Xeon).", "r²SCAN0 single point with band energies (8 atoms, 75 k-points, bands at 2 k-points): 2.3 min on 16 vCPUs (Intel Xeon).", "Together these used 2.7 vCPU-hours."]}}